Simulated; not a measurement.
{"formula": "YMg", "space_group": "Pm-3m", "property": "the elastic constants, and the bulk, shear and Young's moduli, in a hybrid", "method": {"name": "small strains in a hybrid, starting from the crystal as relaxed in r²SCAN0", "program": "dft", "run_in": "r²SCAN0", "as_run": ["The DFT code strained the relaxed crystal in r²SCAN0. Its stresses are corrected for a coarse k-mesh by runs of r²SCAN. r²SCAN has next to no gap there, so that correction is rough. With unscreened exchange a metal's shear constants may be further off."], "in_general": "The crystal is strained slightly along each independent direction, in the hybrid that relaxed it and its own magnetic order. Each cell's atoms are relaxed on a coarse k-mesh, and r²SCAN's change of stress on a fine one corrects for that, except in a magnetic or correlated insulator, or where a strain nearly closes r²SCAN's gap. The moduli are Hill's means at 0 K. The DFT code relaxes the crystal and each strained cell's atoms, and gives the stresses. Our own scripts combine them and fit the constants.", "caveats": ["Those differ slightly, which adds to the error of any difference between the runs, and can by itself fail a check."]}, "caution": "Some of these results are doubtful; see the notes after them.", "values": {"bulk_modulus_in_GPa": 46, "shear_modulus_in_GPa": 28, "Young's_modulus_in_GPa": 70}, "structure": {"cell": {"a": 3.823}, "sites": [["Y", "1a", 0, 0, 0], ["Mg", "1b", 0.5, 0.5, 0.5]], "relaxed_in": "r²SCAN0", "starting_structure": "a measured one from the Crystallography Open Database"}, "notes_on_the_results": {"notes": ["The DFT code strained the relaxed crystal in r²SCAN0. Its stresses are corrected for a coarse k-mesh by runs of r²SCAN. r²SCAN has next to no gap there, so that correction is rough. With unscreened exchange a metal's shear constants may be further off.", "Elastic constants in GPa (atoms relaxed under strains of about 2%): C₁₁ = 61.8, C₁₂ = 38.3, C₄₄ = 49.2.", "A polycrystal, by Hill's mean: bulk modulus 46.1 GPa, shear modulus 27.9 GPa, Young's modulus 69.7 GPa, Poisson's ratio 0.25. The crystal is so anisotropic that the mean is only a rough guide, since Reuss's and Voigt's bounds put the shear modulus between 21.6 and 34.2 GPa.", "With 1,372 k-points on the coarse mesh in place of 864, the bulk and shear moduli are 46.2 and 27.1 GPa, and single strains' stiffnesses move by up to 8%.", "Held at the hybrid's lattice and not its own, and with its atoms relaxed, r²SCAN gives a bulk modulus of 43.3 GPa and a shear modulus of 25.5 GPa."], "on_the_method": {"caveats": ["With 1,372 k-points on the coarse mesh in place of 864, the bulk and shear moduli are 46.2 and 27.1 GPa, and single strains' stiffnesses move by up to 8%."]}}, "run_times": {"this_calculation": ["r²SCAN relaxation in a fixed cell for the elastic constants (2 atoms, 21×21×21 k-mesh, 1 step): 6 s on 4 vCPUs (AMD EPYC).", "r²SCAN relaxation in a fixed cell for the elastic constants, 2 runs (2 atoms, 21×21×21 k-mesh, 1 step): 9 to 10 s each on 16 vCPUs (AMD EPYC).", "r²SCAN0 relaxation in a fixed cell for the elastic constants, 2 runs (2 atoms, 864 k-points, 1 step): 48 to 50 s each on 16 vCPUs (AMD EPYC).", "r²SCAN single point for the elastic constants, 4 runs (2 atoms): from 6 s (1,372 k-points) to 9 s (864 k-points) on 4 vCPUs, summing to 30 s.", "r²SCAN single point for the elastic constants, 2 runs (2 atoms, 21×21×21 k-mesh): 17 to 18 s each on 4 vCPUs (AMD EPYC).", "r²SCAN0 single point for the elastic constants, 2 runs (2 atoms, 1,372 k-points): 65 to 70 s each on 16 vCPUs (AMD EPYC).", "Together these used 72 vCPU-minutes."]}}